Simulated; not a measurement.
{"formula": "YMnRuGe2", "space_group": "I-4m2", "property": "surface energy and work function", "of": {"face": "(0 0 1)", "terminations": ["Y, with Ge at 1.27 Å beneath it as cut", "Ge, with MnRu at 1.42 Å beneath it as cut"]}, "method": {"name": "r²SCAN on a slab", "program": "dft", "known_error": "In our r²SCAN tests on four faces of Fe and Ni, work functions were 0.25 to 1.0 eV too low, and Fe's mean surface energy matched measurement; other magnets' are untested."}, "notes": ["The slab was started in the crystal's magnetic order, and no other was tried at the face.", "The surface stress is rough: in our test on one face of a metal, it went from 0.8 to 1.9 N/m with the mesh and the thickness.", "The moments are sizes, for each element's outermost atoms, however deep those lie. Each is within a sphere whose radius is about 0.4 of its atom's shortest bond, so a change in that bond at the face changes the value by that alone.", "The cut breaks 24.7 Y–Ge (3.11 Å), 12.4 Y–Mn (3.36 Å), 12.4 Y–Ru (3.36 Å) and 6.2 Ge–Ge (2.54 Å) bonds per nm², for the two new faces together.", "The slab's two sides differ, so its energy and stress are their means, and any pair of numbers is in the order of the terminations.", "The slab is bare and stoichiometric. A learned potential (PET-OMat) chose its cut and starting positions, from which r²SCAN relaxed it, with its middle held. A reconstruction may have been missed, and no other thickness was tried.", "The remaining notes are on the crystal's structure and ground state.", "r²SCAN can give a metal moments that are too large, or that the real one lacks, and can choose the wrong order."], "structure": {"cell": {"a": 4.024, "c": 10.745}, "sites": [["Y", "2a", 0, 0, 0], ["Mn", "2c", 0, 0.5, 0.25], ["Ru", "2d", 0, 0.5, 0.75], ["Ge", "4e", 0, 0, 0.382]], "relaxed_in": "r²SCAN", "starting_structure": "a calculated one from the Alexandria database", "slab": {"atoms": 10, "thickness_A": 10.7, "surface_cell": {"a": 4.02, "b": 4.02, "gamma": 90.0}}}, "values": {"mean_surface_energy_J_per_m2": 1.51, "work_function_eV": [2.76, 4.78], "mean_tensile_surface_stress_averaged_over_directions_N_per_m": 0.1, "outer_atoms_move_out_from_slab_middle_A": [{"Y": -0.42}, {"Ge": -0.05}], "moment_within_spheres_of_topmost_atoms_μB": [{"Mn": 3.27}, {"Mn": 3.36}], "their_moment_within_spheres_in_the_crystal_μB": [{"Mn": 3.26}, {"Mn": 3.26}]}, "ground_state": {"method": "r²SCAN", "program": "dft", "energy_above_hull_meV_per_atom": 0, "magnetic_order": "ferromagnetic"}, "notes_on_the_results": {"notes": ["Another cut of this face gives 1.54 J/m², as the mean of its two sides.", "Another cut of this face gives 1.57 J/m²."]}, "run_times": {"this_property": ["The learned potential PET-OMat, first guess at the structure, which DFT may not use (5 atoms): 8 s on 4 vCPUs (AMD EPYC).", "The learned potential PET-OMat, screening and relaxations of candidate slabs, 3 runs (at most 96 atoms): from 30 s (1 face) to 1.9 min (13 faces) on 16 vCPUs (Intel Xeon), summing to 3.1 min.", "r²SCAN relaxation in a fixed cell, 7 runs (spin-polarised, cell with vacuum): from 19 s (10 atoms, 81 k-points, 4 steps) to 3.8 min (40 atoms, 25 k-points, 5 steps) on 16 vCPUs (AMD EPYC), summing to 11 min.", "r²SCAN single point, 14 runs (spin-polarised): from 28 s (10 atoms, 196 k-points, cell with vacuum) to 4.3 min (40 atoms, 49 k-points, cell with vacuum) on 16 vCPUs, summing to 23 min.", "Together these used 9.7 vCPU-hours.", "These runs were for 7 cuts of its faces together."]}}